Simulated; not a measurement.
{"formula": "In2VTe4", "space_group": "P-3m1", "property": "magnetocrystalline anisotropy and orbital moments", "method": {"name": "r²SCAN with spin–orbit coupling, in the projected form, by second variation", "program": "dft", "known_error": "On insulators with first-row d³ or high-spin d⁵ ions in our tests, it missed the measured anisotropy by up to 0.35 meV per magnetic atom. On eight of those in the DFT code, second variation missed by up to 0.13 meV, which was half of that crystal's measured value, and gave the wrong sign for one with a tiny anisotropy. r²SCAN has no unique form for spins that can tilt. On 60 random magnets with small cells, in the DFT code but with older PAW data and coarser k-meshes, the spin–orbit part in its multicollinear form, which we trust less, differed from the projected form's by a median of 21%, and had the other sign for 6. In the projected form, second variation came within 10% of self-consistent runs for 56 of the 58 of those that had both."}, "notes": ["These values belong to the calculated collinear order, which may well not be the real one, and another order would have others.", "The anisotropy is for 0 K, and includes the dipolar energy. We haven't tested the orbital moments against measurements.", "An element's sites are numbered as they come in the structure.", "The remaining notes are on the crystal's structure and ground state.", "Without a U, the gap in r²SCAN+rVV10 of a compound with moments on an open d shell can be several times too narrow.", "r²SCAN+rVV10 can choose the wrong magnetic order, or give one to a crystal that really has none."], "caution": "Some of these results are doubtful; see the notes after them.", "values": {"anisotropy_constant_MJ_per_m3": -0.23, "anisotropy_energy_meV_per_magnetic_atom": -0.33, "easy_plane_at_right_angles_to": "c", "direction_is_clear_of_the_known_error": false, "orbital_moments_μB": {"spins along c": {"V": 0.018, "Te1": 0.007}, "spins along a": {"V": -0.043, "Te1": 0.003}}}, "structure": {"cell": {"a": 4.322, "c": 14.255}, "sites": [["In", "2d", "1/3", "2/3", 0.2863], ["V", "1a", 0, 0, 0], ["Te", "2d", "1/3", "2/3", 0.0948], ["Te", "2d", "1/3", "2/3", 0.6187]], "relaxed_in": "r²SCAN+rVV10", "starting_structure": "a calculated one, made by putting other elements into a structure from the Materials Project or the Crystallography Open Database and relaxing it with the learned potential PET-OMat"}, "ground_state": {"method": "r²SCAN+rVV10", "program": "dft", "energy_above_hull_meV_per_atom": 0, "magnetic_order": "antiferromagnetic", "kind_of_order_is_decided_in_this_method": false}, "notes_on_the_results": {"notes": ["In the calculated order, spins are parallel out to 12.97 Å, and opposed in all of the V–V pairs at 14.26 Å and in all at 14.90 Å. The real crystal's pattern can be another.", "Spin–orbit coupling is added to the collinear state by second variation. In r²SCAN the spin moments within atomic spheres are V ±2.60, Te1 ±0.05 μB. Without spin–orbit coupling, and on a rough k-mesh, the gap is about 0.6 eV.", "The spins come out lying in the plane at right angles to c. Along c they cost 0.325 meV per magnetic atom more, so K = −0.226 MJ/m³, to within about 0.001 from the k-points and their smearing. In our tests on insulators semilocal functionals have missed by as much as this K, so which direction is easiest is in some doubt.", "In meV per magnetic atom, the energy along a less that along c is made of −0.278 from spin–orbit coupling in second variation and −0.048 from the dipolar fields between the atoms (without a sample's shape). Half the change in each element's spin–orbit energy is In −0.011, V −0.244, Te −0.012. That splits what two elements cause together equally between them, and would add up to the first part if second order were exact.", "Orbital moments are means over a site's atoms, projected on orthogonalised (Löwdin) atomic orbitals, in second variation, and positive where parallel to the atom's spin.", "The dipolar part is summed over the spin density of the run without spin–orbit coupling. It leaves out each atom's field on itself, taking an atom to be all the points that lie nearest to it. With touching spheres as the atoms, it would be −0.046 meV per magnetic atom, in place of −0.048.", "In its projected form, r²SCAN sees the spin density only along the direction that is being tested, so a tilt of the spins away from that direction has no exchange field.", "The finest k-mesh has 392 points, with a smearing of 0.05 eV. The directions are compared by their free energies at that smearing. The PAW data and the cutoff, of 429 eV, are the defaults of the DFT code.", "The remaining notes are on the crystal's structure and ground state.", "The magnetic order is undecided, since the lowest states are too close to rank with confidence.", "The gap depends on the order: in r²SCAN+rVV10 and on the same k-points, another state, with a net moment of 3.0 μB per formula unit, has a gap that is 0.20 eV narrower."]}, "run_times": {"this_property": ["r²SCAN single point (14 atoms, 49 k-points, spin-polarised): 14 s on 8 vCPUs (Intel Xeon).", "NumPy and SciPy, dipolar sum over the spin density: 8 s on 8 vCPUs (Intel Xeon).", "r²SCAN single point with force-theorem magnetic anisotropy, continued from the converged state, 2 runs (14 atoms, 49 k-points, spin-polarised): 58 s and 2.4 min (392-point k-mesh for the non-self-consistent bands) on 8 vCPUs (Intel Xeon).", "Together these used 30 vCPU-minutes."]}}